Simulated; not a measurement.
{"subject": "ZnO with Bi on 2.78% of the Zn sites (1.2×10²¹ cm⁻³)", "series": ["Dopants on 2.78% of the Zn sites of ZnO (1.2×10²¹ cm⁻³)", "Bi on Zn in ZnO"], "host": {"name": "ZnO", "space_group": "P6_3mc", "conventional_vectors_ang": {"a": [3.235, 0.0, 0.0], "b": [-1.618, 2.802, 0.0], "c": [0.0, 0.0, 5.212]}, "about": "Its lattice was relaxed beforehand in our DFT code, with r²SCAN.", "conduction_edge_at": "Γ", "valence_edge_at": "Γ"}, "cell": {"about": "One neutral dopant in a periodic cell with the undoped lattice, so the dopants form an ordered array, all of them substitutional, with no pairs, clusters or compensating defects. It doesn't show whether so much can be dissolved, or how much of it would be active in a real sample. In particular, one neutral dopant can't form a negative DX centre by taking another's electron.", "formula": "Zn35O36Bi", "nearest_dopants_apart_ang": 9.7, "vectors_ang": [[9.706, 0.0, 0.0], [4.853, 8.406, 0.0], [0.0, 0.0, 10.423]]}, "structure": {"method": "r²SCAN in VASP 6.6.1 (our patched build), on a k-mesh of 3×3×3, through Γ, with our own optimiser. PBEsol first relaxed 6 starts with no symmetry in a cell of 72 atoms: the dopant on its site, with its neighbours moved out or in, with a bond broken in either of two ways, and shaken. r²SCAN then relaxed the lowest few there, each with the symmetry that it nearly had, and the best once more with no symmetry and a bond stretched. That search was repeated in a cell of 32 atoms, where free electrons cost more, and its best form, if new, was tried too. A form with less symmetry is taken only if it's lower by about 0.03 eV. In r²SCAN, a dopant whose valence differs from the replaced atom's began with a moment, and unless one is given lost it, or was lower without it. A hybrid's own relaxation, which wasn't run, might trap a carrier that this leaves free.", "known_error": "The search can miss a lower form for a dopant with two or more spare electrons. ", "site": "Zn site, beside 4 O", "point_group": "3m", "keeps_the_site's_symmetry": true, "dopant's_move_ang": 0.04, "bonds_ang": ["O 2.198", "O 2.198", "O 2.198", "O 2.257"], "the_replaced_atom's_bonds_ang": ["O 1.971", "O 1.971", "O 1.971", "O 1.978"], "atoms_near_the_dopant_ang": ["Bi 0.000 0.000 0.000", "O -1.783 -1.029 -0.772", "O 0.000 2.058 -0.772", "O 1.783 -1.029 -0.772", "O 0.000 0.000 2.257", "O 0.000 0.000 -3.200", "Zn 1.660 2.860 -0.032", "Zn -1.647 -2.867 -0.032", "Zn 3.306 0.008 -0.032", "Zn 1.647 -2.867 -0.032", "Zn -3.307 0.008 -0.032", "Zn -1.660 2.860 -0.032", "Zn -1.681 -0.970 2.695", "Zn 0.000 1.941 2.695", "Zn 1.681 -0.970 2.695", "Zn -1.668 -0.963 -2.774", "Zn 0.000 1.926 -2.774", "Zn 1.668 -0.963 -2.774", "O 1.603 2.790 1.933", "O -1.615 -2.783 1.933", "O 3.218 -0.007 1.933", "O 1.615 -2.783 1.933", "O -3.218 -0.007 1.933", "O -1.603 2.790 1.933", "O 3.226 1.863 -0.666", "O 0.000 -3.725 -0.666", "O -3.226 1.863 -0.666"]}, "lattice_strain": {"method": "r²SCAN in VASP 6.6.1 (our patched build): the doped cell's stress, less the undoped cell's and corrected for the plane waves' cutoff and the forces left on its atoms, over the host's stiffness. This is the strain that would free the cell, to first order, averaged over the dopant's orientations. It includes the free carriers' own effect. The bands below are at the undoped lattice, and the gap's further change is the undoped host's under this strain, in r²SCAN.", "known_error": "Against measured lattices, for 17 dopants in Si, Ge, diamond, GaAs, GaSb and two oxides, the median error in the strain over the dopants' density was 0.25 Å³, or 9%, with every sign right, which passed our check. In those oxides, Nb's in SrTiO₃ was 1% too large, and Sn's in In₂O₃ 37% too small. It has no layered host.", "mean_linear_strain_percent": 0.64, "by_axis_percent": {"across c": 0.562, "along c": 0.795}, "linear_strain_over_the_dopants'_density_ang3": 5.44, "gap's_further_change_eV": -0.031}, "bands": {"method": "Each method is a self-consistent run in VASP 6.6.1 (our patched build) on the structure above, with a Gaussian smearing of 0.08 eV and no spin–orbit coupling. Our own script unfolds its orbitals by projecting them on the host's Bloch states. A doped cell's band edge is where most of the weight of the host's edge state has gone, so the dopant's own states may lie in the gap beyond it. Where the dopant splits degenerate states, an edge or valley is the mean of those that fold onto one k-point of the cell. Changes are from the same cell with no dopant, and an edge's own shift is against the mean potential at the cores of the host's atoms beyond the dopant's neighbours. A share on an atom is that of the weight within all the atoms' spheres. Carriers count as free where over half of their orbital (or 35%, if that gives a whole number of them) lies on the host's few states nearest the edge, or nearly all on its nearest dozen, and the edge itself holds some. Two filled orbitals that share one such state evenly count as one. The plane waves reach 430 eV, with the PAW files Bi_d_GW, O_GW and Zn_GW. The undoped host's Fermi surface for that many carriers comes from fine k-meshes of its primitive cell, in the same method, at 0 K, and gives the rigid bands' values. The unfolded band's shift and slope at one pair of k-points then give the values with the dopant, and those with the same carriers in a uniform background in its place. Those points lie away from the array's Bragg planes, on HSE06's surface for the nearest of 0.5, 1, 2 or 3 carriers in the cell. An ordered array also slows an orbital just by mixing in the host's states that it folds nearby, as a random alloy wouldn't. So the slope is divided by that which the same mixture of up to 14 of the nearest would have in the rigid bands. The Fermi level and the edges keep the array's repulsion between those states, except among nearly level ones, whose mean is taken. The optical mass is ne²/ε₀ωp², with ωp unscreened, so a measured plasma edge lies lower by about √ε∞. It has no enhancement by phonons. None of these functionals has the carriers' dynamical screening, which narrows a real doped crystal's gap, and only the hybrid has part of their exchange. The absorption edge is the lowest vertical transition that the carriers don't block, whether or not it's allowed, with no excitons or band tails. The band that holds no carriers is taken to shift as its edge does. The array folds host states near the conduction edge onto each other, and the dopant's self-consistent potential mixes them. The scattering potential is the root-mean-square matrix element between those that first become nearly level, about 1.05 eV from the edge and 0.60 Å⁻¹ apart, times the cell's volume. Where a second band is nearly level at the same wavevector, the mean includes the element with it too, which may be zero by symmetry. In the Born approximation the rate of scattering between them goes as its square. It isn't a mobility, and says nothing of scattering between other states. It's left out where the dopant mixes them strongly with further levels. Levels are from the doped cell's valence edge, and their ranges are over the k-points that were run. The dopant's own are the states with over a quarter of their weight on it, within the energies that were looked at.", "known_error": "The masses missed our check against measured plasma energies: for 10 pairs of host and dopant, HSE06's median error was 32%, and the meta-GGAs' 19 to 34%. In HSE06, Mo in In₂O₃ got no mass, and counts as a miss. P in Ge was within 1%, Sn in In₂O₃ about 10% too light, C in GaAs 45% too heavy, and Nb in SrTiO₃ 65% too light. Two labs' masses for Al in ZnO themselves differ by a factor of 1.8. The rise of the absorption edge, or of the Fermi level over the valence edge, missed our check: for 10 donors in oxides and GaN, HSE06's was always above the measured one, by a median of 0.24 eV, or 82%, and the meta-GGAs' by 0.23 to 0.29 eV. It had the right order in 39 of the 41 pairs of one lab's samples that differ by over 0.05 eV. The gap's narrowing by carriers missed our check: for Si in β-Ga₂O₃ and Zn in GaAs, HSE06 gave only about 12% of that inferred from measurements, and the meta-GGAs about 5%. Which of a dopant's carriers are bound, and its own levels, weren't checked against measurements, and one dopant in a cell can't be a mixture of charge states. Mo on 6.25% of In₂O₃'s In sites has no free electrons here in HSE06, though measured Mo-doped films have 2 to 5×10²⁰ cm⁻³. In our tests on F in ZnO and Al in Si, a cutoff of 620 eV with finer grids moved the meta-GGAs' change of gap, Fermi level and mass by at most 1%. For Al in 54 atoms of Si, a finer k-mesh moved HSE06's by 3%, 1% and under 1%. The array's shape matters. For 147 dopants in two shapes of cell, scaled to one concentration, r²SCAN's change of gap differed by a median of 0.012 eV (28% of it), and for one in ten by over 0.04 eV, or more than its own size. Between two shapes of cell, for 120 donors and acceptors in r²SCAN, the dopant's effect on the Fermi level differed by a median of 0.006 eV (2% of its depth), and for one in ten by over 0.04 eV (9%). Its effect on the mass differed by under 4% of the mass for nine in ten.", "HSE06, a screened hybrid": {"k_mesh": "2×2×2, shifted off Γ", "spin": "It was run without spin.", "outcome": "Each dopant gives 1 free electron to the host's conduction band, or 1.2×10²¹ cm⁻³.", "undoped_gap_eV": 2.514, "gap_change_eV": 0.235, "conduction_edge": {"shift_eV": 0.222, "weight_kept_percent": 79, "on_the_dopant_percent": 5.7, "split_between": [{"shift_eV": -2.385, "weight_percent": 19}, {"shift_eV": 0.222, "weight_percent": 78}]}, "valence_edge": {"shift_eV": -0.013, "weight_kept_percent": 92, "on_the_dopant_percent": 0.0}, "free_electrons": {"with_the_dopant": {"fermi_level_above_the_conduction_edge_eV": 0.924, "fermi_level_above_the_valence_edge_eV": 3.673, "absorption_edge's_rise_eV": 1.3, "optical_mass_in_electron_masses": 0.486, "unscreened_plasma_energy_eV": 1.83}, "undoped_in_a_uniform_background": {"gap_change_eV": -0.136, "fermi_level_above_the_conduction_edge_eV": 1.214, "absorption_edge's_rise_eV": 1.219, "optical_mass_in_electron_masses": 0.437, "unscreened_plasma_energy_eV": 1.93}, "undoped_with_rigid_bands": {"fermi_level_above_the_conduction_edge_eV": 1.175, "absorption_edge's_rise_eV": 1.316, "optical_mass_in_electron_masses": 0.447, "optical_mass_by_axis": {"across c": 0.453, "along c": 0.435}, "unscreened_plasma_energy_eV": 1.9, "states_at_the_fermi_level_per_eV_cm3": 1.9e+21}}, "band_at_the_fermi_surface": {"slope_over_the_undoped_band's": 0.92, "with_only_the_seven_nearest_put_down_to_the_array": 0.91, "with_the_array's_own_slowing": 0.78, "weight_kept_percent": 83, "on_the_dopant_percent": 4.5, "mostly_in_its_shell": "p", "on_the_replaced_atom_when_undoped_percent": 1.3}, "scattering_potential_for_electrons_eV_ang3": 170.0, "impurity_bands_in_the_gap": [{"mean_eV": 0.39, "range_eV": [0.14, 0.43], "filled_percent": 100, "on_the_dopant_percent": 21, "on_its_neighbours_percent": 58, "can_hold_electrons": 2}], "dopant's_own_levels": [{"shell": "p", "range_at_its_few_k_points_eV": [4.84, 4.86], "on_the_dopant_percent": 35}], "energies_looked_at_eV": [-1.1, 6.2], "notes": ["Its k-mesh is too coarse to give a wide band's mean level or filling, and may part one such band into several entries."]}, "r²SCAN, a meta-GGA": {"k_mesh": "4×4×4, shifted off Γ", "spin": "It was run without spin.", "outcome": "Each dopant gives 1 free electron to the host's conduction band, or 1.2×10²¹ cm⁻³.", "undoped_gap_eV": 1.232, "gap_change_eV": 0.36, "conduction_edge": {"shift_eV": 0.362, "weight_kept_percent": 73, "on_the_dopant_percent": 6.9, "split_between": [{"shift_eV": -1.537, "weight_percent": 23}, {"shift_eV": 0.362, "weight_percent": 73}]}, "valence_edge": {"shift_eV": 0.002, "weight_kept_percent": 90, "on_the_dopant_percent": 0.0}, "free_electrons": {"with_the_dopant": {"fermi_level_above_the_conduction_edge_eV": 0.907, "fermi_level_above_the_valence_edge_eV": 2.499, "absorption_edge's_rise_eV": 1.401, "optical_mass_in_electron_masses": 0.515, "unscreened_plasma_energy_eV": 1.77}, "undoped_in_a_uniform_background": {"gap_change_eV": -0.025, "fermi_level_above_the_conduction_edge_eV": 1.222, "absorption_edge's_rise_eV": 1.332, "optical_mass_in_electron_masses": 0.469, "unscreened_plasma_energy_eV": 1.86}, "undoped_with_rigid_bands": {"fermi_level_above_the_conduction_edge_eV": 1.216, "absorption_edge's_rise_eV": 1.35, "optical_mass_in_electron_masses": 0.47, "optical_mass_by_axis": {"across c": 0.477, "along c": 0.457}, "unscreened_plasma_energy_eV": 1.86, "states_at_the_fermi_level_per_eV_cm3": 2e+21}, "rigid_bands'_change_with_spin_orbit_coupling": {"fermi_level's_depth_eV": 0.001, "optical_mass_percent": 0}}, "band_at_the_fermi_surface": {"slope_over_the_undoped_band's": 0.91, "with_only_the_seven_nearest_put_down_to_the_array": 0.9, "with_the_array's_own_slowing": 0.78, "weight_kept_percent": 83, "on_the_dopant_percent": 3.9, "mostly_in_its_shell": "p", "on_the_replaced_atom_when_undoped_percent": 1.2}, "scattering_potential_for_electrons_eV_ang3": 150.0, "dopant's_own_levels": [{"shell": "p", "lies": "in the conduction band", "mean_eV": 3.76, "range_eV": [3.63, 4.11], "filled_percent": 0, "on_the_dopant_percent": 31}], "energies_looked_at_eV": [-1.2, 5.1]}, "TASK, a meta-GGA made for band gaps": {"k_mesh": "4×4×4, shifted off Γ", "spin": "It was run without spin.", "outcome": "Each dopant gives 1 free electron to the host's conduction band, or 1.2×10²¹ cm⁻³.", "undoped_gap_eV": 2.069, "gap_change_eV": 0.238, "conduction_edge": {"shift_eV": 0.245, "weight_kept_percent": 81, "on_the_dopant_percent": 4.4, "split_between": [{"shift_eV": -2.351, "weight_percent": 15}, {"shift_eV": 0.245, "weight_percent": 81}]}, "valence_edge": {"shift_eV": 0.008, "weight_kept_percent": 90, "on_the_dopant_percent": 0.0}, "free_electrons": {"with_the_dopant": {"fermi_level_above_the_conduction_edge_eV": 0.889, "fermi_level_above_the_valence_edge_eV": 3.195, "absorption_edge's_rise_eV": 1.265, "optical_mass_in_electron_masses": 0.514, "unscreened_plasma_energy_eV": 1.78}, "undoped_in_a_uniform_background": {"gap_change_eV": -0.068, "fermi_level_above_the_conduction_edge_eV": 1.15, "absorption_edge's_rise_eV": 1.22, "optical_mass_in_electron_masses": 0.458, "unscreened_plasma_energy_eV": 1.88}, "undoped_with_rigid_bands": {"fermi_level_above_the_conduction_edge_eV": 1.139, "absorption_edge's_rise_eV": 1.277, "optical_mass_in_electron_masses": 0.46, "optical_mass_by_axis": {"across c": 0.467, "along c": 0.446}, "unscreened_plasma_energy_eV": 1.88, "states_at_the_fermi_level_per_eV_cm3": 2e+21}}, "band_at_the_fermi_surface": {"slope_over_the_undoped_band's": 0.89, "with_only_the_seven_nearest_put_down_to_the_array": 0.89, "with_the_array's_own_slowing": 0.76, "weight_kept_percent": 82, "on_the_dopant_percent": 4.9, "mostly_in_its_shell": "p", "on_the_replaced_atom_when_undoped_percent": 1.2}, "scattering_potential_for_electrons_eV_ang3": 150.0, "dopant's_own_levels": [{"shell": "p", "lies": "in the conduction band", "mean_eV": 4.52, "range_eV": [4.07, 5.29], "filled_percent": 0, "on_the_dopant_percent": 33}], "energies_looked_at_eV": [-1.2, 5.8]}, "LAK, a meta-GGA made for gaps and bonding": {"k_mesh": "4×4×4, shifted off Γ", "spin": "It was run without spin.", "outcome": "Each dopant gives 1 free electron to the host's conduction band, or 1.2×10²¹ cm⁻³.", "undoped_gap_eV": 1.465, "gap_change_eV": 0.345, "conduction_edge": {"shift_eV": 0.348, "weight_kept_percent": 76, "on_the_dopant_percent": 6.0, "split_between": [{"shift_eV": -1.757, "weight_percent": 20}, {"shift_eV": 0.348, "weight_percent": 76}]}, "valence_edge": {"shift_eV": 0.003, "weight_kept_percent": 90, "on_the_dopant_percent": 0.0}, "free_electrons": {"with_the_dopant": {"fermi_level_above_the_conduction_edge_eV": 0.894, "fermi_level_above_the_valence_edge_eV": 2.704, "absorption_edge's_rise_eV": 1.373, "optical_mass_in_electron_masses": 0.518, "unscreened_plasma_energy_eV": 1.77}, "undoped_in_a_uniform_background": {"gap_change_eV": -0.009, "fermi_level_above_the_conduction_edge_eV": 1.185, "absorption_edge's_rise_eV": 1.309, "optical_mass_in_electron_masses": 0.469, "unscreened_plasma_energy_eV": 1.86}, "undoped_with_rigid_bands": {"fermi_level_above_the_conduction_edge_eV": 1.181, "absorption_edge's_rise_eV": 1.315, "optical_mass_in_electron_masses": 0.469, "optical_mass_by_axis": {"across c": 0.475, "along c": 0.458}, "unscreened_plasma_energy_eV": 1.86, "states_at_the_fermi_level_per_eV_cm3": 2e+21}}, "band_at_the_fermi_surface": {"slope_over_the_undoped_band's": 0.91, "with_only_the_seven_nearest_put_down_to_the_array": 0.9, "with_the_array's_own_slowing": 0.77, "weight_kept_percent": 83, "on_the_dopant_percent": 4.1, "mostly_in_its_shell": "p", "on_the_replaced_atom_when_undoped_percent": 1.2}, "scattering_potential_for_electrons_eV_ang3": 150.0, "dopant's_own_levels": [{"shell": "p", "lies": "in the conduction band", "mean_eV": 3.98, "range_eV": [3.82, 4.32], "filled_percent": 0, "on_the_dopant_percent": 32}], "energies_looked_at_eV": [-1.2, 5.3]}, "agreement": "The methods agree on the number of free carriers. At the undoped lattice the gap widens in HSE06, r²SCAN, TASK and LAK. Against the rigid bands', the optical mass rises in HSE06, r²SCAN, TASK and LAK."}, "run_times": ["PBEsol relaxation of a doped cell in VASP, 12 runs (32 to 72 atoms): 62 to 1,211 s each on 8 vCPUs (AMD EPYC).", "r²SCAN relaxation of a doped cell in VASP, 4 runs (32 to 72 atoms): 1,693 to 3,370 s each on 32 vCPUs (AMD EPYC, Intel Xeon).", "r²SCAN relaxation of a doped cell in VASP, 5 runs (32 atoms): 680 to 2,148 s each on 16 vCPUs (Intel Xeon).", "r²SCAN bands of the doped cell in VASP (72 atoms): 737 s on 32 vCPUs (Intel Xeon).", "r²SCAN stress of the doped cell in VASP (72 atoms): 1,587 s on 16 vCPUs (AMD EPYC).", "r²SCAN stress of the undoped cell in VASP (72 atoms): 1,327 s on 16 vCPUs (AMD EPYC).", "r²SCAN bands of the undoped cell in VASP (72 atoms): 397 s on 32 vCPUs (AMD EPYC).", "r²SCAN bands of the undoped cell with carriers in a uniform background in VASP (72 atoms): 631 s on 32 vCPUs (AMD EPYC).", "TASK bands of the doped cell in VASP (72 atoms): 675 s on 32 vCPUs (AMD EPYC).", "TASK bands of the undoped cell in VASP (72 atoms): 701 s on 32 vCPUs (AMD EPYC).", "TASK bands of the undoped cell with carriers in a uniform background in VASP (72 atoms): 795 s on 32 vCPUs (AMD EPYC).", "LAK bands of the doped cell in VASP (72 atoms): 922 s on 32 vCPUs (AMD EPYC).", "LAK bands of the undoped cell in VASP (72 atoms): 556 s on 32 vCPUs (AMD EPYC).", "LAK bands of the undoped cell with carriers in a uniform background in VASP (72 atoms): 616 s on 32 vCPUs (AMD EPYC).", "HSE06 bands of the doped cell in VASP (72 atoms): 7,315 s on 32 vCPUs (AMD EPYC).", "HSE06 bands of the undoped cell in VASP (72 atoms): 3,887 s on 32 vCPUs (Intel Xeon).", "HSE06 bands of the undoped cell with carriers in a uniform background in VASP (72 atoms): 5,022 s on 32 vCPUs (AMD EPYC)."]}